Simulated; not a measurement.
{"formula": "Cs3SmP2S8", "space_group": "P2_1/c", "property": "relaxed structure and formation energy", "method": {"name": "r²SCAN+rVV10", "program": "our DFT code"}, "notes": ["The hull is built from a list of measured and predicted phases of these elements, in the same method. Most of those were relaxed by a learned potential and then loosely by DFT, which in a few left the potential's cell as it was.", "A label such as Cs1 counts that element's sites, in the structure's order.", "The formation energy is relative to bcc Cs, rhombohedral Sm, black P (measured enthalpies usually start from red P or else from white P, which lies higher) and orthorhombic S₈.", "Our list of phases has no other structure of this formula, so none was compared.", "Sm is calculated as trivalent, with its 4f electrons held in the core, so their moment and levels are left out. Its PAW file is pslibrary's, regenerated with an added f projector that was set by agreement with VASP.", "Holding 4f in the core leaves false steps in formation energy from one lanthanide to the next. The energy above the hull mostly cancels these steps. A frozen 4f shell overstates the lanthanides' contraction. In our r²SCAN tests against measured cells, insulators' volumes were typically 2% too large with Pr or Nd and 1 to 2% too small with Dy to Tm, against 0.5% too large with Y, La or Lu. Sm's empty 4f level may really lie below the conduction band, and narrow the gap.", "The gap in r²SCAN+rVV10 is usually too narrow, unless a real 4f level lies inside it."], "values": {"formation_energy_eV_per_atom": -1.308, "energy_above_hull_meV_per_atom": 0, "band_gap_eV": 2.49, "gap_is_direct": false, "least_direct_gap_eV": 2.51, "density_g_per_cm3": 3.63, "volume_Å3_per_atom": 28.35, "magnetic_order_without_4f_moments": "none", "dimensions_of_bonding": 3, "is_polar": false, "nearest_neighbours_Å": {"P–S": 2.01, "Sm–S": 2.84, "Cs–S": 3.42}, "neighbours": {"Cs1": "10 S at 3.48 to 4.14 Å [1 more S at 4.79 Å]", "Cs2": "9 S at 3.45 to 3.74 Å and 1 P at 3.76 Å [2 more P at 4.07 to 4.19 Å]", "Cs3": "11 S at 3.42 to 4.09 Å", "Sm": "8 S at 2.84 to 3.19 Å and 1 P at 3.14 Å [1 more P at 3.57 Å]", "P1": "4 S at 2.01 to 2.07 Å and 1 Sm at 3.14 Å", "P2": "4 S (2 at 2.04, 1 at 2.05 and 1 at 2.06 Å) and 1 Cs at 3.76 Å", "S1, S3, S6 and S7": "1 P at 2.04 to 2.06 Å, 1 Sm at 2.86 to 3.19 Å and 4 Cs at 3.48 to 3.93 Å", "S2": "1 P at 2.01 Å and 5 Cs at 3.45 to 3.70 Å", "S4 and S5": "1 P at 2.04 to 2.07 Å, 1 Sm at 2.84 to 2.91 Å and 4 Cs at 3.47 to 4.14 Å", "S8": "1 P at 2.06 Å, 2 Sm at 2.89 and 3.05 Å and 1 Cs at 3.42 Å"}, "lowest_mixture_of_other_formulas": [{"formula": "Cs3PS4", "space_group": "Pnma", "share_of_atoms": 0.571, "formation_energy_eV_per_atom": -1.246, "structure_is_from": "OQMD"}, {"formula": "SmPS4", "space_group": "I4_1/acd", "share_of_atoms": 0.429, "formation_energy_eV_per_atom": -1.26, "structure_is_from": "the Materials Project"}], "energy_above_that_mixture_meV_per_atom": -56}, "structure": {"cell": {"a": 15.267, "b": 6.894, "c": 19.723, "beta": 130.1}, "sites": [["Cs", "4e", 0.055, 0.2455, 0.1047], ["Cs", "4e", 0.1573, 0.2391, 0.3786], ["Cs", "4e", 0.4207, 0.7457, 0.5242], ["Sm", "4e", 0.3508, 0.7329, 0.7278], ["P", "4e", 0.1894, 0.7421, 0.2741], ["P", "4e", 0.3448, 0.2266, 0.1265], ["S", "4e", 0.0875, 0.7469, 0.1389], ["S", "4e", 0.1128, 0.736, 0.327], ["S", "4e", 0.2383, 0.5089, 0.5684], ["S", "4e", 0.2493, 0.0279, 0.5906], ["S", "4e", 0.2897, 0.5126, 0.8138], ["S", "4e", 0.2943, 0.5063, 0.3116], ["S", "4e", 0.4437, 0.2503, 0.5908], ["S", "4e", 0.4557, 0.1675, 0.2601]], "relaxed_in": "r²SCAN+rVV10", "before_relaxation": {"source": "a calculated one from the Materials Project", "space_group": "P2_1/c", "cell": {"a": 15.653, "b": 7.023, "c": 20.272, "beta": 129.73}, "sites": [["Cs", "4e", 0.0635, 0.2464, 0.1104], ["Cs", "4e", 0.1553, 0.2416, 0.3783], ["Cs", "4e", 0.4171, 0.7444, 0.5249], ["Sm", "4e", 0.3534, 0.7316, 0.7299], ["P", "4e", 0.1932, 0.7449, 0.2749], ["P", "4e", 0.3489, 0.2255, 0.1313], ["S", "4e", 0.0941, 0.7486, 0.1433], ["S", "4e", 0.1157, 0.7387, 0.3251], ["S", "4e", 0.2442, 0.506, 0.5747], ["S", "4e", 0.256, 0.0325, 0.5987], ["S", "4e", 0.2916, 0.514, 0.8138], ["S", "4e", 0.2964, 0.5138, 0.3122], ["S", "4e", 0.444, 0.249, 0.5945], ["S", "4e", 0.459, 0.1606, 0.2606]]}}, "notes_on_the_results": {"notes": ["DFT reaches this structure both by itself and after a learned potential has taken the relaxation's first steps. No distortion of lower symmetry was looked for, except any that an order of spins or orbitals brings, so the crystal may be unstable against one.", "Through its 8 S, Sm shares a face with 1 P, edges with 2 P, and corners with 2 Sm and 1 P. Through its 4 S, P1 shares a face with 1 Sm. Through its 4 S, P2 shares edges with 2 Sm, and a corner with 1 Sm. That count leaves out Cs.", "The relaxed crystal is itself among the listed phases, one from the Materials Project, and the Materials Project or the COD lists a sample in its space group.", "No moments survive from a start with parallel spins.", "The band gap is indirect, from the zone-boundary point k = (0.5, 0, 0) to Γ. At their nearest, the two edges' k-points lie 0.27 Å⁻¹ apart. The least direct gap lies at Γ. Here k is in the reciprocal axes of the conventional cell."], "on_the_method": {"known_error": "On compounds with a large volume per atom in our tests, it missed measured formation enthalpies by 0.06 eV per atom and volumes by 1.7% on average. Its competing phases and elements may have used any of our builds. Put on one zero, their energies agreed within 0.13 meV per atom in nine of ten, but about one magnetic run in fifty ended in another state."}}, "run_times": {"relaxation_and_ground_state": ["The learned potential PET-OMat, first guess at the structure, which DFT may not use (56 atoms): 12 s on 4 vCPUs (AMD EPYC).", "Our DFT code, r²SCAN+rVV10 single point, 3 runs (56 atoms): from 23 s (8 k-points, spin-polarised) to 29 s (30 k-points) on 16 vCPUs (AMD EPYC), summing to 80 s.", "Our DFT code, r²SCAN+rVV10 relaxation, 2 runs (56 atoms): 27 s (4 k-points, 6 steps) and 38 s (8 k-points, 8 steps) on 16 vCPUs (AMD EPYC).", "Our DFT code, r²SCAN+rVV10 single point with band energies, 2 runs (56 atoms, 8 k-points): 31 s (bands at 21 k-points) and 52 s (bands at 36 k-points) on 16 vCPUs (AMD EPYC).", "Together these used 62 vCPU-minutes."]}}